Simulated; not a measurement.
{"formula": "In3AlF6", "space_group": "Immm", "property": "band gap", "method": {"name": "HSE06, without phonons or spin–orbit coupling, but for the values that name the coupling", "program": "dft", "known_error": "In our tests on 31 oxides and halides of Zn, Cd, Ga, In, Ge, Sn or Sb, HSE06's gap was nearly always narrower than the measured one, by 0.55 eV on average."}, "notes": ["HSE06's band edges were sought on its k-mesh, at points where the ground state's bands lie at or near their edges, and where its own levels pointed to a narrower gap. So a place that symmetry doesn't fix is usually taken from those bands, and is only rough.", "Coordinates of k are in the reciprocal axes of the conventional cell."], "values": {"band_gap_eV": 3.53, "gap_type": "indirect", "valence_top_at": "zone-boundary point k = (0, 0.5, 0.5)", "conduction_bottom_at": "near k = (0.28, 0.75, 0)", "least_direct_gap_eV": 3.95, "least_direct_gap_at": "near k = (0.24, 0.72, 0)", "band_gap_with_spin_orbit_eV": 3.51}, "structure": {"cell": {"a": 5.547, "b": 7.156, "c": 8.97}, "sites": [["In", "2a", 0, 0, 0], ["In", "4j", 0.5, 0, 0.2901], ["Al", "2c", 0.5, 0.5, 0], ["F", "4i", 0, 0, 0.2998], ["F", "8n", 0.2572, 0.3279, 0]], "relaxed_in": "r²SCAN", "starting_structure": "a calculated one, made by putting other elements into a structure from the Materials Project or the Crystallography Open Database and relaxing it with the learned potential PET-OMat"}, "ground_state": {"method": "r²SCAN", "program": "dft", "energy_above_hull_meV_per_atom": 86, "band_gap_eV": 3.05, "magnetic_order": "none"}, "notes_on_the_results": {"notes": ["The gap with spin–orbit coupling is HSE06's, less the 0.02 eV that the coupling takes from the gap in r²SCAN on this structure."]}, "run_times": {"this_property": ["HSE06 single point with band energies (10 atoms, 45 k-points, bands at 9 k-points): 13 s on 16 vCPUs (Intel Xeon 6975P-C).", "r²SCAN+SOC single point with band energies (10 atoms, 4×4×4 k-mesh, with a search for the band edges over many further k-points): 9 s on 16 vCPUs (AMD EPYC).", "Together these used 5.9 vCPU-minutes.", "Of these, the runs added for a study of the band edges with spin–orbit coupling (methods run: r²SCAN+SOC) used 2.4 vCPU-minutes.", "A calculation may also rest on runs that weren't added for it."]}}